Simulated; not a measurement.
{"formula": "BaFe2Se3", "space_group": "Pmc2_1", "property": "surface energy and band edges", "of": {"face": "(0 0 1)", "terminations": ["Ba, with Se at 0.49 Å beneath it as cut", "Ba, with 2 Se at 0.48 Å beneath it as cut"]}, "method": {"name": "r²SCAN+rVV10 on a slab", "program": "dft"}, "notes": ["The cut breaks 16.3 Ba–Se (3.32 to 3.89 Å) bonds per nm², for the two new faces together.", "The slab's two sides differ, so its energy and stress are their means, and any pair of numbers is in the order of the terminations.", "The slab is bare and stoichiometric. A learned potential (PET-OMat) chose its cut.", "The remaining notes are on the crystal's structure and ground state.", "Without a U, the gap in r²SCAN+rVV10 of a compound with moments on an open d shell can be several times too narrow.", "r²SCAN+rVV10 can choose the wrong magnetic order, or give one to a crystal that really has none."], "caution": "Some of these results are doubtful; see the notes after them.", "values": {"mean_surface_energy_J_per_m2": null, "ionisation_energy_eV": null, "electron_affinity_eV": null}, "structure": {"cell": {"a": 5.374, "b": 9.146, "c": 12.08}, "sites": [["Ba", "2a", 0, 0.2239, 0], ["Ba", "2b", 0.5, 0.2711, 0.3681], ["Fe", "4c", 0.2638, 0.1114, 0.6797], ["Fe", "4c", 0.2647, 0.3971, 0.6956], ["Se", "2a", 0, 0.0608, 0.2775], ["Se", "2a", 0, 0.2676, 0.5656], ["Se", "2a", 0, 0.4838, 0.3292], ["Se", "2b", 0.5, 0.0115, 0.0403], ["Se", "2b", 0.5, 0.2396, 0.8267], ["Se", "2b", 0.5, 0.4248, 0.093]], "relaxed_in": "r²SCAN+rVV10", "starting_structure": "a measured one from the Crystallography Open Database", "slab": {"atoms": 96, "thickness_A": 24.2, "surface_cell": {"a": 10.61, "b": 10.61, "gamma": 119.1}}}, "ground_state": {"method": "r²SCAN+rVV10", "program": "dft", "energy_above_hull_meV_per_atom": 0, "magnetic_order": "antiferromagnetic"}, "notes_on_the_results": {"notes": ["As cut, the slab has an electric field inside, from a polar cut or from charge that passes between its sides, and it wasn't relaxed. Another termination of this face needn't have one. Such a field tilts a slab's levels, and makes its energy depend on its thickness. So its figures are unreliable, and none is given as a value.", "The remaining notes are on the crystal's structure and ground state.", "The crystal's relaxation began in space group Pnma with 24 atoms in the primitive cell, and didn't keep that symmetry."], "on_the_method": {"known_error": "None applies, since it gives no value."}}, "run_times": {"this_property": ["The learned potential PET-OMat, first guess at the structure, which DFT may not use (48 atoms): 14 s on 4 vCPUs (AMD EPYC).", "The learned potential PET-OMat, screening and relaxations of candidate slabs, 4 runs (at most 96 atoms): from 91 s (1 face) to 4.4 min (6 faces) on 16 vCPUs, summing to 12 min.", "r²SCAN+rVV10 single point, 11 runs (spin-polarised): from 19 s (48 atoms, 2×2×2 k-mesh) to 10 min (144 atoms, 4 k-points, cell with vacuum) on 16 vCPUs (AMD EPYC), summing to 33 min.", "r²SCAN+rVV10 single point, out of memory (144 atoms, 36 k-points, spin-polarised, cell with vacuum): 16 s on 16 vCPUs (AMD EPYC).", "r²SCAN+rVV10 relaxation in a fixed cell, 2 runs (96 atoms, 4 k-points, spin-polarised, cell with vacuum): 3.5 min (6 steps) and 6.3 min (7 steps) on 16 vCPUs (AMD EPYC).", "r²SCAN+rVV10 relaxation in a fixed cell (144 atoms, 6 k-points, spin-polarised, cell with vacuum, 8 steps): 8.4 min on 32 vCPUs (AMD EPYC).", "r²SCAN+rVV10 single point with band energies, 3 runs (spin-polarised): from 27 s (48 atoms, 6 k-points, bands at 1 k-point) to 21 min (144 atoms, 9 k-points, bands at 12 k-points, cell with vacuum) on 16 vCPUs (AMD EPYC), summing to 22 min.", "HSE06 single point with band energies (48 atoms, 4 k-points, bands at 3 k-points, spin-polarised): 3.2 min on 32 vCPUs (AMD EPYC).", "HSE06 single point, out of memory (96 atoms, 4 k-points, spin-polarised, cell with vacuum): 86 s on 16 vCPUs (AMD EPYC).", "Together these used 27 vCPU-hours.", "These runs were for 5 cuts of its faces together."]}}